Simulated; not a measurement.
{"formula": "TmPdIn", "space_group": "P-62m", "property": "relaxed structure and formation energy", "method": {"name": "r²SCAN", "program": "our DFT code", "known_error": "On compounds of trivalent lanthanides with 4f in the core in our tests, it missed measured volumes by 1.5% and five formation enthalpies by 0.1 eV per atom on average. Its competing phases and elements may have used one too. Put on one zero, their energies agreed within 0.13 meV per atom in nine of ten, but about one magnetic run in fifty ended in another state."}, "notes": ["A learned potential took the relaxation's first steps, and DFT finished it. No distortion of lower symmetry was looked for, except any that an order of spins or orbitals brings, so the crystal may be unstable against one.", "The hull is built from a list of measured and predicted phases of these elements, in the same method. Most of those were relaxed by a learned potential and then loosely by DFT, which in a few left the potential's cell as it was.", "The states at the Fermi level are averaged over about 0.1 eV.", "A label such as Pd1 counts that element's sites, in the structure's order.", "Tm is calculated as trivalent, with its 4f electrons held in the core, so their moment and levels are left out. Its PAW file is pslibrary's, regenerated with an added f projector that was set by agreement with VASP.", "Holding 4f in the core leaves false steps in formation energy from one lanthanide to the next. The energy above the hull mostly cancels these steps. A frozen 4f shell overstates the lanthanides' contraction. In our r²SCAN tests against measured cells, insulators' volumes were typically 2% too large with Pr or Nd and 1 to 2% too small with Dy to Tm, against 0.5% too large with Y, La or Lu."], "caution": "Some of these results are doubtful; see the notes after them.", "structure": {"cell": {"a": 7.622, "c": 3.757}, "sites": [["Tm", "3f", 0.4071, 0, 0], ["Pd", "1a", 0, 0, 0], ["Pd", "2d", "1/3", "2/3", 0.5], ["In", "3g", 0.7387, 0, 0.5]], "relaxed_in": "r²SCAN", "before_relaxation": {"source": "a calculated one from the Materials Project", "space_group": "P-62m", "cell": {"a": 7.654, "c": 3.736}, "sites": [["Tm", "3f", 0.406, 0, 0], ["Pd", "1a", 0, 0, 0], ["Pd", "2d", "1/3", "2/3", 0.5], ["In", "3g", 0.7374, 0, 0.5]]}}, "values": {"formation_energy_eV_per_atom": -0.909, "energy_above_hull_meV_per_atom": 0, "band_gap_eV": 0.0, "states_at_fermi_level_per_eV_per_atom": 0.68, "unenhanced_sommerfeld_coefficient_mJ_per_K2_per_mol_of_atoms": 1.6, "density_g_per_cm3": 10.28, "volume_Å3_per_atom": 21.0, "magnetic_order_without_4f_moments": "none", "dimensions_of_bonding": 3, "is_polar": false, "nearest_neighbours_Å": {"Pd–In": 2.74, "Tm–Pd": 2.98}, "neighbours": {"Tm": "5 Pd (4 at 2.98 and 1 at 3.10 Å) and 6 In (2 at 3.15 and 4 at 3.31 Å)", "Pd1": "6 In at 2.74 Å and 3 Tm at 3.10 Å", "Pd2": "3 In at 2.85 Å and 6 Tm at 2.98 Å", "In": "4 Pd (2 at 2.74 and 2 at 2.85 Å) and 6 Tm (2 at 3.15 and 4 at 3.31 Å)"}, "shortest_distances_of_other_pairs_Å": {"In–In": 3.45, "Tm–Tm": 3.76, "Pd–Pd": 3.76}, "lowest_mixture_of_other_formulas": [{"formula": "Tm3Pd2In4", "space_group": "P-6", "share_of_atoms": 0.5, "formation_energy_eV_per_atom": -0.813, "structure_is_by_analogy": true}, {"formula": "Tm2Pd2In", "space_group": "P4/mbm", "share_of_atoms": 0.278, "formation_energy_eV_per_atom": -0.968, "structure_is_from": "the Materials Project"}, {"formula": "TmPd2In", "space_group": "Fm-3m", "share_of_atoms": 0.222, "formation_energy_eV_per_atom": -0.922, "structure_is_from": "the Materials Project"}], "energy_above_that_mixture_meV_per_atom": -28}, "measured": ["The measured magnetic order is antiferromagnetic, at 1.72 K, by SQUID magnetometry, on a polycrystal (Kaczorowski and Szytuła, Acta Physica Polonica A, 2015). The calculation holds the 4f electrons of Tm in the core, and so leaves out their moments.", "The measured Néel temperature is 2.65 K, from the specific heat, on a polycrystal (Kaczorowski and Szytuła, Acta Physica Polonica A, 2015). The calculation holds the 4f electrons of Tm in the core, and so leaves out their moments.", "The measured effective moment of the f ion is 7.88 μB, up to 300 K, from the magnetic susceptibility, on a polycrystal (Kaczorowski and Szytuła, Acta Physica Polonica A, 2015).", "A real order can be non-collinear, or repeat over a longer distance than any of the few arrangements that are calculated."], "notes_on_the_results": {"notes": ["The formation energy is relative to hcp Tm (taken without spin, though weak 5d moments would lower it by about 25 meV per atom), fcc Pd (ferromagnetic in r²SCAN, unlike the real metal; the moments lower it by about 10 meV per atom) and tetragonal In.", "Learned potentials relaxed some other structures of this formula and put them higher, and DFT didn't calculate them, so one may still be lower. The nearest is in space group Pnma, and is estimated to lie about 25 meV per atom higher.", "The relaxed crystal is itself among the listed phases, one from the Materials Project, and the Materials Project or the COD lists a sample in its space group.", "No lower state came from starting with parallel or opposed spins."]}, "run_times": {"relaxation_and_ground_state": ["The learned potential PET-OMat, first guess at the structure, which DFT may not use (9 atoms): 9 s on 4 vCPUs (AMD EPYC).", "Our DFT code, r²SCAN single point, 9 runs: from 12 s (9 atoms, 250 k-points, light settings) to 49 s (18 atoms, 5×5×5 k-mesh, spin-polarised, light settings) on 4 vCPUs (AMD EPYC), summing to 4.2 min.", "Our DFT code, r²SCAN single point, 3 runs (18 atoms, spin-polarised, light settings): from 22 s (5×5×5 k-mesh) to 50 s (180 k-points) on 16 vCPUs (AMD EPYC), summing to 1.8 min.", "Our DFT code, r²SCAN relaxation (9 atoms, 250 k-points, 5 steps): 30 s on 4 vCPUs (AMD EPYC).", "Our DFT code, r²SCAN relaxation (9 atoms, 686 k-points, 9 steps): 32 s on 16 vCPUs (AMD EPYC).", "Our DFT code, r²SCAN single point with band energies (9 atoms, 275 k-points, bands at 132 k-points): 13 s on 16 vCPUs (AMD EPYC).", "Together these used 60 vCPU-minutes."]}}